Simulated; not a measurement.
{"formula": "Cd3BeS4", "space_group": "I-42m", "property": "quasiparticle band gap", "method": {"name": "G₀W₀ from r²SCAN, without phonons or spin–orbit coupling, but for the values that name the coupling", "program": "dft", "known_error": "In our tests on 44 semiconductors without heavy atoms, none an oxide, G₀W₀ from r²SCAN missed the measured band gap by 0.15 eV on average, and was more often too wide."}, "notes": ["For the gap with spin–orbit coupling, each band edge is moved as the coupling moves it in r²SCAN.", "Excitons absorb light below this gap: by some tens of meV in a covalent semiconductor, by up to several tenths of an eV in an oxide, and by 1 to 4 eV where molecular ions or separate groups, such as NO₂⁻ or VO₄³⁻, hold them.", "The DFT code gives the quasiparticle levels, and our own scripts extrapolate them in plane waves and k-points and interpolate them onto a denser mesh of k-points."], "values": {"band_gap_eV": 3.05, "gap_type": "direct", "valence_top_at": "Γ", "conduction_bottom_at": "Γ", "least_direct_gap_eV": 3.05, "numerical_error_eV": 0.07, "quasiparticle_weight_at_valence_top": 0.78, "quasiparticle_weight_at_conduction_bottom": 0.81, "gap_between_the_same_states_in_r²SCAN_eV": 2.15, "gap_between_the_same_states_with_bare_exchange_eV": 8.6, "band_gap_with_spin_orbit_eV": 3.03, "least_direct_gap_with_spin_orbit_eV": 3.03}, "structure": {"cell": {"a": 5.634, "c": 11.119}, "sites": [["Cd", "2a", 0, 0, 0], ["Cd", "4d", 0, 0.5, 0.25], ["Be", "2b", 0, 0, 0.5], ["S", "8i", 0.2186, 0.2186, 0.3887]], "relaxed_in": "r²SCAN", "starting_structure": "a calculated one from the Alexandria database"}, "ground_state": {"method": "r²SCAN", "program": "dft", "energy_above_hull_meV_per_atom": 32, "band_gap_eV": 2.15, "magnetic_order": "none"}, "notes_on_the_results": {"notes": ["On 32 k-points, with the screening and the empty bands cut off at 100 eV, G₀W₀'s gap is an unconverged 2.84 eV. Extrapolating the mesh, from 16 and 32 points, changes that by +0.06 eV. Extrapolating the basis, by runs with harder PAW files and cutoffs of up to 260 eV on a coarser mesh, and by a remainder that is fitted to higher cutoffs in small cells, changes it by +0.15 eV. The numerical error is about ±0.07 eV, mostly from the basis.", "Spin–orbit coupling changes r²SCAN's gap by under 0.02 eV."]}, "run_times": {"this_property": ["G₀W₀@r²SCAN quasiparticle energies with their ground state, 6 runs (8 atoms): from 8 s (4 k-points, 444 bands, 100 eV screening cutoff) to 62 s (4 k-points, 1,724 bands, 260 eV screening cutoff) on 4 vCPUs, summing to 2.7 min.", "r²SCAN single point with band energies (8 atoms, 75 k-points, bands at 5 k-points): 8 s on 4 vCPUs (Intel Xeon 6975P-C).", "r²SCAN+SOC single point with band energies (8 atoms, 75 k-points, with a search for the band edges over many further k-points): 11 s on 16 vCPUs (AMD EPYC).", "Together these used 14 vCPU-minutes."]}}